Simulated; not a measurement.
{"formula": "Ni4AlSi", "space_group": "C2/m", "property": "plasma frequency and Fermi velocity", "method": {"name": "r²SCAN", "program": "The DFT code and BoltzTraP2 26.3.1", "known_error": "In our tests on 28 metals, its plasma frequencies missed the measured ones by 13% in the median and were mostly too high, most of all in the magnets Fe and FeSn, at 1.7 and 2.6 times the measured."}, "notes": ["BoltzTraP2 interpolated the bands from 15349 irreducible k-points. The sums over the Fermi surface are at 300 K, without spin–orbit coupling. The plasma frequency is Drude's, unscreened. All electrons are taken to have one mean free path λ, which isn't calculated. Correlations that make electrons heavier are left out."], "caution": "The crystal's structure or ground state is in some doubt; see the notes after the results.", "values": {"plasma_frequency_eV": 5.78, "rms_fermi_velocity_1e5_m_per_s": 5.02, "resistivity_times_mean_free_path_1e-16_ohm_m2": 7.7, "lowest_plasma_frequency_eV": 5.49, "highest_plasma_frequency_eV": 5.94, "resistivity_times_mean_free_path_along_best_axis_1e-16_ohm_m2": 6.91, "resistivity_times_mean_free_path_along_worst_axis_1e-16_ohm_m2": 8.87}, "structure": {"cell": {"a": 8.891, "b": 2.715, "c": 5.751, "beta": 109.07}, "sites": [["Ni", "4i", 0.336, 0, 0.1847], ["Ni", "4i", 0.3482, 0, 0.6573], ["Al", "2a", 0, 0, 0], ["Si", "2c", 0, 0, 0.5]], "relaxed_in": "r²SCAN", "starting_structure": "a calculated one from the Alexandria database"}, "ground_state": {"method": "r²SCAN", "program": "dft", "energy_above_hull_meV_per_atom": 89, "magnetic_order": "none"}, "notes_on_the_results": {"notes": ["The plasma frequency is 5.94 eV at 12° from c, 5.89 along b and 5.49 at 12° from the normal to the bc plane, with a root mean square of 5.78. On their own k-mesh, these sums have 0.55 states per eV and atom at the Fermi level.", "The resistivity times λ is 6.91 × 10⁻¹⁶ Ω m² along b, 7.55 at 9° from c and 8.87 at 9° from the normal to the bc plane, with a harmonic mean of 7.70.", "The remaining notes are on the crystal's structure and ground state.", "The crystal lies 89 meV per atom above another structure of this formula, one built by analogy with a form of Ni₄AlGe, in space group Pmc2_1."]}, "run_times": {"this_property": ["r²SCAN single point with band energies (6 atoms, 800 k-points, bands at 314 k-points): 18 s on 4 vCPUs (AMD EPYC).", "r²SCAN single point with band energies, 21 runs (6 atoms, 800 k-points): from 6 s (bands at 320 k-points) to 24 s (bands at 1,490 k-points) on 16 vCPUs, summing to 4.2 min.", "BoltzTraP2, band interpolation and Boltzmann transport, 3 runs (6 atoms, 6 bands): from 8 s (314 irreducible k-points) to 31 s (2,378 irreducible k-points) on 4 vCPUs (AMD EPYC), summing to 49 s.", "BoltzTraP2, band interpolation and Boltzmann transport, 2 runs (6 atoms, 6 bands): 2.4 min (7,453 irreducible k-points) and 12 min (15,349 irreducible k-points) on 32 vCPUs (Intel Xeon).", "Together these used 8.8 vCPU-hours."]}}